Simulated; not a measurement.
{"formula": "Ba2VN3", "space_group": "Cmce", "property": "Seebeck coefficient against doping and temperature", "of": {"carriers": "electrons"}, "method": {"name": "Boltzmann equation at a constant relaxation time, on r²SCAN's bands with spin–orbit coupling", "program": "The DFT code and BoltzTraP2 26.3.1", "known_error": "In our only tests with gaps over 1 eV in r²SCAN, on three oxides and TiCoSb, whose gaps reach 2.2 eV, it fell short of all 14 measured coefficients, typically by a third. Our checks add no k-points between the lines that a note describes, so a value can occasionally be off by several times what they show, above all where many bands cross near an edge, as in a supercell."}, "notes": ["Each mass is that of one parabolic band with as many electrons and the same conductivity or Seebeck coefficient.", "The values without an axis are for grains of all orientations side by side.", "While one sign of carrier conducts, the coefficient depends on how the relaxation time changes with energy, and not on its length. The second set of values has scattering in proportion to the density of states, which in doped crystals missed measurements by more, nearly always falling short, and sometimes had the wrong sign.", "The highest power factor is sought among the dopings of 10¹⁷ to 10²¹ per cm³ that give the coefficient the carriers' own sign, and leave the Fermi level within 0.5 eV of the gap.", "Doping only moves the Fermi level in the static crystal's bands, which is crude at 10²¹ per cm³. Phonon drag and polarons are left out, and whether the crystal can be so doped or so heated isn't calculated.", "The remaining notes are on the crystal's structure and ground state.", "The gap in r²SCAN is typically 20 to 30% too narrow, by our tests."], "caution": "The crystal's structure or ground state is in some doubt; see the notes after the results.", "values": {"net_doping_per_cm3": [1e+18, 1e+19, 1e+20, 1e+21], "seebeck_coefficient_microvolt_per_K": {"300 K": [-503, -308, -137, -41], "600 K": [-609, -412, -224, -84], "900 K": [-674, -477, -284, -121]}, "seebeck_coefficient_with_scattering_by_density_of_states_microvolt_per_K": {"300 K": [-443, -249, -81, 8], "600 K": [-534, -337, -149, -14], "900 K": [-593, -396, -202, -46]}, "seebeck_coefficient_by_axis_microvolt_per_K": {"a": {"300 K": [-506, -311, -140, -46], "600 K": [-615, -418, -230, -88], "900 K": [-679, -481, -288, -121]}, "b": {"300 K": [-500, -305, -137, -23], "600 K": [-607, -410, -222, -68], "900 K": [-670, -472, -279, -117]}, "c": {"300 K": [-490, -294, -117, -12], "600 K": [-575, -378, -187, null], "900 K": [-645, -447, -256, null]}}, "conductivity_over_relaxation_time_1e18_per_ohm_m_s": {"300 K": [0.036, 0.36, 3.4, 21], "600 K": [0.03, 0.3, 2.8, 19], "900 K": [0.024, 0.24, 2.3, 17]}, "conductivity_over_relaxation_time_by_axis_1e18_per_ohm_m_s": {"a": {"300 K": [0.082, 0.82, 7.8, 54], "600 K": [0.07, 0.7, 6.7, 48], "900 K": [0.057, 0.57, 5.5, 43]}, "b": {"300 K": [0.01, 0.1, 0.92, 6.1], "600 K": [0.0083, 0.082, 0.78, 5.0], "900 K": [0.0065, 0.064, 0.62, 4.4]}, "c": {"300 K": [0.017, 0.17, 1.4, 4.1], "600 K": [0.011, 0.11, 1.0, null], "900 K": [0.0078, 0.077, 0.71, null]}}, "undoped_seebeck_coefficient_microvolt_per_K": {"900 K": -609}, "undoped_seebeck_coefficient_with_scattering_by_density_of_states_microvolt_per_K": {"900 K": -824}, "undoped_seebeck_coefficient_by_axis_microvolt_per_K": {"a": {"900 K": -821}, "b": {"900 K": 97}, "c": {"900 K": -236}}, "undoped_conductivity_over_relaxation_time_1e18_per_ohm_m_s": {"900 K": 0.00012}, "undoped_conductivity_over_relaxation_time_by_axis_1e18_per_ohm_m_s": {"a": {"900 K": 0.00026}, "b": {"900 K": 5.2e-05}, "c": {"900 K": 4.9e-05}}, "undoped_carriers_of_each_sign_per_cm3": {"900 K": 3900000000000000.0}, "fermi_level_above_the_conduction_band_bottom_eV": {"300 K": [-0.09, -0.02, 0.06, 0.23], "600 K": [-0.24, -0.12, 0.02, 0.21], "900 K": [-0.42, -0.24, -0.05, 0.18]}, "conductivity_mass_in_electron_masses": {"300 K": [0.77, 0.78, 0.83, 1.3], "600 K": [0.94, 0.94, 1.0, 1.5], "900 K": [1.2, 1.2, 1.2, 1.7]}, "seebeck_mass_in_electron_masses": {"300 K": [1.1, 1.1, 1.2, 1.4], "600 K": [1.2, 1.2, 1.3, 1.5], "900 K": [1.4, 1.4, 1.4, 1.5]}, "highest_power_factor_over_relaxation_time_1e10_W_per_m_K2_s": {"300 K": 6.4, "600 K": 17, "900 K": 26}, "doping_at_that_power_factor_per_cm3": {"300 K": 1e+20, "600 K": 3e+20, "900 K": 6e+20}, "seebeck_coefficient_at_that_power_factor_microvolt_per_K": {"300 K": -123, "600 K": -145, "900 K": -156}, "gap_of_these_bands_eV": 1.78}, "structure": {"cell": {"a": 5.885, "b": 11.576, "c": 12.998}, "sites": [["Ba", "8f", 0, 0.0558, 0.1456], ["Ba", "8f", 0, 0.1411, 0.5775], ["V", "8f", 0, 0.245, 0.3321], ["N", "8e", 0.25, 0.277, 0.25], ["N", "8f", 0, 0.0961, 0.3658], ["N", "8f", 0, 0.1665, 0.9426]], "relaxed_in": "r²SCAN", "starting_structure": "a calculated one from the Materials Project"}, "ground_state": {"method": "r²SCAN", "program": "dft", "energy_above_hull_meV_per_atom": 0, "magnetic_order": "none"}, "notes_on_the_results": {"notes": ["The bands have a gap of 1.78 eV, against a gap of 1.78 eV without spin–orbit coupling.", "The sums count the calculated bands' states within 1.2 eV of the band edges, with BoltzTraP2's limit on the Fermi function's argument (fd._FD_XMAX) set to 60. For the second set, our script finds the mean squared velocity at each energy in bins of 0.005 meV, on up to eight randomly shifted k-meshes.", "BoltzTraP2 interpolated the bands from 224 k-points that symmetry leaves distinct, and misses further points near the edges by about 1 meV. The crystal's lattice planes lie up to 13.0 Å apart, so each k-point near a band edge was put on a line of 12 across the zone, at right angles to those planes. As a check, the sums were repeated with lines of half as many, and with a Fourier series that is smoother from one line to the next, each time with other random shifts. That changes the given tables of Seebeck coefficients and conductivities by 5% or less, with a coefficient's size taken as at least 86 μV/K and at most 500. Any that it changes by over 5%, or doesn't give, is null, as is an axis's coefficient wherever its conductivity is. So is any mass or power factor that rests on one, or itself changes by over 10%, or whose best doping isn't settled.", "The undoped values hang on the gap, and the coefficient above all on the assumption that electrons and holes have the same relaxation time. At 900 K they hold only for a perfect crystal, since a real one's defects can outnumber so few carriers. At 300 and 600 K so few carriers cross the gap that they aren't given.", "The remaining notes are on the crystal's structure and ground state.", "Learned potentials relaxed some other structures of this formula and put them higher, and DFT didn't calculate them, so one may still be lower."]}, "run_times": {"this_property": ["r²SCAN+SOC single point with band energies, 3 runs (24 atoms, 24 k-points): from 31 s (bands at 28 k-points) to 54 s (bands at 61 k-points) on 16 vCPUs (AMD EPYC), summing to 2.1 min.", "r²SCAN+SOC single point with band energies (24 atoms, 24 k-points, bands at 120 k-points): 3.3 min on 16 vCPUs (Intel Xeon).", "BoltzTraP2, band interpolation and Boltzmann transport, 3 runs (24 atoms, 18 bands): from 15 s (164 irreducible k-points) to 18 s (224 irreducible k-points) on 4 vCPUs (AMD EPYC), summing to 49 s.", "Together these used 90 vCPU-minutes."]}}